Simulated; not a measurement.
{"formula": "Ga(SO4)F", "space_group": "C2/c", "property": "lattice thermal conductivity", "of": {"temperature_K": 300}, "method": {"name": "the phonons' Boltzmann equation with three-phonon, four-phonon and isotope scattering, and wave-like tunnelling between branches, on forces from r²SCAN", "program": "The DFT code, phono3py 4.13 and FourPhonon 1.3, with our own scripts for the force constants", "known_error": "In our test of r²SCAN near 300 K on 44 crystals that are bonded in three dimensions, it lay typically 13% above single crystals' measured values and 50% above polycrystals', and one in ten was off by a factor of 2."}, "notes": ["The crystal is taken as perfectly ordered, and any mixing of its elements on one kind of site, as in a solid solution, would usually lower the conductivity, and greatly if their masses differ widely.", "The conductivity is a mean over directions, for the perfect lattice as it is at 0 K, whether or not that survives to this temperature.", "The force constants were fitted to the forces in 100 randomly displaced supercells, with Born charges found by perturbation theory with r²SCAN.", "The strongest bonds set the cubic forces' share, which says little of a loosely held atom.", "The carriers' medians are weighted by the heat that each mode carries, and that of the free path needn't be the product of the other two. These medians follow whichever modes still carry the heat, so more scattering can raise them.", "The carriers' speed along a direction is only its part that way, and the figures that name no direction are of the mean.", "Branches are counted from the lowest at each wavevector.", "The phonons' mesh has 686 wavevectors, and a listed mode's share of the heat is that of all its equivalent wavevectors together. The modes nearest Γ also stand for the longer waves that the mesh misses, so their shares, and those of the lowest frequencies, depend on the mesh. The four-phonon rates are sampled at random, so the lifetime and share of a mode that is scattered mostly that way can be far off.", "Tunnelling between branches is in the conductivity, and is left out of the shares of the heat and of the medians.", "An element's sites are numbered in the order in which the structure lists them.", "Wavevectors q are in the reciprocal axes of the conventional cell.", "The remaining notes are on the crystal's structure and ground state.", "The gap in r²SCAN is typically 20 to 30% too narrow, by our tests."], "structure": {"cell": {"a": 7.17, "b": 7.021, "c": 7.179, "beta": 119.77}, "sites": [["Ga", "4c", 0.25, 0.25, 0], ["S", "4e", 0, 0.1336, 0.25], ["O", "8f", 0.0986, 0.261, 0.1606], ["O", "8f", 0.1662, 0.0156, 0.4229], ["F", "4e", 0, 0.6639, 0.25]], "relaxed_in": "r²SCAN", "starting_structure": "a calculated one, made by putting other elements into a structure from the Materials Project or the Crystallography Open Database and relaxing it with the learned potential PET-OMat"}, "values": {"conductivity_W_per_m_K": 5.0, "conductivity_by_axis_W_per_m_K": {"a": 6.7, "b": 2.7, "c": 5.5}, "principal_conductivities_W_per_m_K": [2.7, 5.4, 6.8], "isotopically_pure_conductivity_W_per_m_K": 5.0, "conductivity_in_100_nm_grains_W_per_m_K": 3.6, "conductivity_by_axis_within_one_100_nm_grain_W_per_m_K": {"a": 4.7, "b": 2.0, "c": 4.0}, "frequency_below_which_heat_is_carried_in_100_nm_grains_cm-1": {"50%": 90, "90%": 265}, "percent_of_heat_by_the_lowest_three_branches_in_100_nm_grains": 64, "lattice_thermal_diffusivity_mm2_per_s": 2.0, "isochoric_heat_capacity_MJ_per_m3_K": 2.45, "heat_carriers": {"median_free_path_nm": 27, "median_speed_km_per_s": 3.3, "median_lifetime_ps": 6.5, "percent_of_heat_capacity_that_carries_half_the_heat": 0.77}, "heat_carriers_along_the_best_direction": {"median_speed_km_per_s": 2.9, "median_lifetime_ps": 7.7, "percent_of_heat_capacity_that_carries_half_the_heat": 0.42}, "heat_carriers_along_the_worst_direction": {"median_speed_km_per_s": 2.0, "median_lifetime_ps": 4.9, "percent_of_heat_capacity_that_carries_half_the_heat": 0.56}, "frequency_below_which_heat_is_carried_cm-1": {"50%": 69, "90%": 214}, "percent_of_heat_by_frequency_cm-1": {"0 to 50": 24, "50 to 100": 44, "100 to 150": 15, "150 to 200": 6, "200 to 250": 3, "250 to 300": 2, "300 to 350": 2, "over 350": 4}, "percent_of_heat_by_branch": {"1": 16, "2": 32, "3": 26, "4": 4, "5": 3, "6": 2, "7 to 42": 17}, "modes_that_carry_the_most_heat": [{"branch": 3, "at": "q = (1/7, 0, 0)", "equivalent_wavevectors": 2, "frequency_cm-1": 53, "speed_km_per_s": 6.8, "lifetime_ps": 33, "percent_of_heat": 4.7}, {"branch": 2, "at": "q = (1/7, 0, −1/7)", "equivalent_wavevectors": 2, "frequency_cm-1": 26, "speed_km_per_s": 3.4, "lifetime_ps": 80, "percent_of_heat": 2.8}, {"branch": 3, "at": "q = (0, 0, 1/7)", "equivalent_wavevectors": 2, "frequency_cm-1": 51, "speed_km_per_s": 6.5, "lifetime_ps": 20, "percent_of_heat": 2.7}, {"branch": 3, "at": "q = (1/7, 1/7, 0)", "equivalent_wavevectors": 4, "frequency_cm-1": 63, "speed_km_per_s": 6.0, "lifetime_ps": 13, "percent_of_heat": 2.4}, {"branch": 2, "at": "q = (1/7, 0, 0)", "equivalent_wavevectors": 2, "frequency_cm-1": 37, "speed_km_per_s": 5.0, "lifetime_ps": 26, "percent_of_heat": 2.0}, {"branch": 3, "at": "q = (1/7, 0, −1/7)", "equivalent_wavevectors": 2, "frequency_cm-1": 64, "speed_km_per_s": 8.0, "lifetime_ps": 10, "percent_of_heat": 2.0}, {"branch": 2, "at": "q = (0, 1/7, 1/7)", "equivalent_wavevectors": 4, "frequency_cm-1": 43, "speed_km_per_s": 4.8, "lifetime_ps": 16, "percent_of_heat": 1.9}, {"branch": 2, "at": "q = (1/7, 1/7, 0)", "equivalent_wavevectors": 4, "frequency_cm-1": 42, "speed_km_per_s": 4.3, "lifetime_ps": 19, "percent_of_heat": 1.8}], "heat_capacity_weighted_anharmonic_linewidth_percent_of_frequency": 2.4, "cubic_forces_at_classical_thermal_displacements_percent_of_harmonic": 13, "four_phonon_percent_of_heat_carrying_phonons_scattering": 20, "tunnelling_percent_of_conductivity": 7}, "ground_state": {"method": "r²SCAN", "program": "dft", "energy_above_hull_meV_per_atom": 0, "magnetic_order": "none"}, "notes_on_the_results": {"notes": ["The direction of the lowest principal value lies along b.", "The conductivity would be 29% higher without four-phonon scattering, and unchanged in the relaxation-time approximation.", "Our own correction for the longest sound waves, which phono3py's mesh samples poorly, gives 14% of the conductivity.", "The grains' walls are taken to scatter every phonon. The conductivity in grains includes 0.36 W/(m K) of tunnelling, which was calculated again with the walls' scattering added to the modes' widths. The values by axis within one grain include tunnelling.", "Tunnelling isn't calculated again for the mean values without four-phonon scattering and with one isotope of each element, but is held at 0.35 W/(m K).", "By the fitted force constants, the lowest optical mode at Γ is 101 cm⁻¹, with 75% of its kinetic energy on O (48% on O2 and 27% on O1), 13% on F and 12% on S; and the lowest mode of the waves that double the cell, at q = (1/2, 1/2, 1/2), is 70 cm⁻¹, with 50% of its kinetic energy on Ga, 33% on O (18% on O2 and 14% on O1) and 10% on F. A mode can be low because its atoms are heavy, so these shares needn't show which atom is held most loosely.", "A separate calculation of its harmonic spectrum, by frozen waves, found no imaginary mode at its own wavevectors."]}, "run_times": {"this_property": ["Drawing of randomly displaced supercells: 2 s on 4 vCPUs (AMD EPYC).", "r²SCAN single point, 66 runs: from 6 s (56 atoms, 2×2×2 k-mesh) to 13 s (70 atoms, 2×2×2 k-mesh) on 16 vCPUs (AMD EPYC), summing to 10 min.", "r²SCAN single point, 38 runs: from 12 s (42 atoms, 2×2×2 k-mesh) to 27 s (70 atoms, 4 k-points) on 4 vCPUs (AMD EPYC), summing to 11 min.", "r²SCAN DFPT permittivity and Born charges with their ground state (14 atoms, 72 k-points, further k-points of its own for the field's response): 13 s on 16 vCPUs (AMD EPYC).", "phono3py and FourPhonon, phonon Boltzmann transport with three-phonon scattering and randomly sampled four-phonon processes, after a fit of force constants to given forces (14 atoms, 686 three-phonon q-points): 5.5 min on 16 vCPUs (AMD EPYC).", "Together these used 5.0 vCPU-hours."]}}